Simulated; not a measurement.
{"formula": "CaBiCuS3", "space_group": "P2_1/m", "property": "phonon spectrum", "method": {"name": "harmonic phonons by finite displacements in r²SCAN", "program": "The DFT code for the forces and phonopy 4.13 for the interpolation, with our own scripts for the force constants and sums", "known_error": "In our tests of r²SCAN on insulators without moments, the highest optical frequency at Γ, without any longitudinal shift, was typically 1.3% from the measured one (91 crystals) and the entropy at 298 K 1.2% (62), with nine in ten within about 6 and 4%, but one soft polar mode was 30% too low."}, "notes": ["The force constants are from frozen waves at 8 distinct wavevectors, on a superlattice that is at least 7 Å across.", "The LO–TO splitting is from Born charges and ε∞ found by perturbation theory with r²SCAN.", "The optical frequencies at Γ are without the shift of the longitudinal modes.", "On a superlattice under 10 Å across the displacements may be off by 5% or more, since it has few of the long waves on which they rest.", "The sums over the modes are given whether or not the crystal survives to each temperature, and leave out anharmonicity and thermal expansion.", "An instability between the calculated wavevectors could be missed, as could a weak one to a uniform strain.", "The Debye temperature is that of a Debye spectrum with the same mean frequency, and can lie far from the usual one, which rests on the sound waves.", "The dispersion's lines are in the reciprocal axes of the conventional cell, and run from Γ up to the wave that doubles the primitive cell. A point with * is interpolated, which is least sure for the lowest branches, and can make a real mode imaginary. At ζ = 0 the longitudinal modes have their shift for that direction. On a superlattice under 10 Å across, a low mode with * can be off by half or more, as one was in our test of HfVGe.", "Wavevectors q are in the reciprocal axes of the conventional cell.", "The vibrations are calculated without spin–orbit coupling, which can shift them with such heavy atoms.", "The remaining notes are on the crystal's structure and ground state.", "r²SCAN puts Cu's and Ag's filled d levels too high, so such a compound's gap is typically 0.6 to 1.1 eV too narrow, and can close.", "With spin–orbit coupling a gap in r²SCAN is usually too narrow, so it needn't be nearer the real one than the gap without."], "values": {"has_imaginary_modes": false, "highest_frequency_cm-1": 293, "optical_frequencies_at_gamma_cm-1": [46, 46, 50, 60, 77, 82, 82, 90, 95, 112, 115, 117, 144, 145, 148, 149, 161, 161, 164, 171, 199, 204, 206, 208, 208, 215, 217, 219, 236, 258, 269, 274, 284], "highest_longitudinal_frequency_at_gamma_cm-1": 289, "frequencies_at_zone_boundary_cm-1": {"q = (0, 0, 1/2)": [27, 36, 36, 47, 53, 53, 59, 73, 80, 83, 99, 100, 104, 111, 124, 133, 147, 154, 161, 167, 170, 173, 190, 200, 201, 206, 213, 214, 219, 222, 231, 251, 266, 267, 281, 287], "q = (1/2, 0, 1/2)": [27, 35, 47, 48, 54, 59, 72, 82, 93, 94, 95, 112, 113, 121, 125, 129, 129, 139, 141, 153, 158, 164, 181, 194, 199, 199, 216, 221, 224, 231, 251, 258, 261, 275, 285, 293], "q = (1/2, 0, 0)": [39, 39, 39, 45, 51, 54, 68, 71, 92, 93, 98, 109, 112, 112, 119, 137, 141, 141, 145, 158, 162, 175, 187, 198, 201, 204, 205, 214, 223, 231, 232, 266, 268, 270, 284, 288], "q = (1/2, 1/2, 0)": [47, 47, 60, 60, 73, 73, 84, 84, 99, 99, 105, 105, 116, 116, 135, 135, 139, 139, 176, 176, 187, 187, 196, 196, 209, 209, 229, 229, 232, 232, 244, 244, 264, 264, 268, 268], "q = (1/2, 1/2, 1/2)": [47, 47, 58, 58, 74, 74, 84, 84, 99, 99, 105, 105, 114, 114, 141, 141, 156, 156, 169, 169, 185, 185, 201, 201, 212, 212, 229, 229, 233, 233, 239, 239, 260, 260, 269, 269], "q = (0, 1/2, 0)": [48, 48, 60, 60, 73, 73, 82, 82, 95, 95, 103, 103, 113, 113, 137, 137, 157, 157, 163, 163, 189, 189, 197, 197, 212, 212, 221, 221, 233, 233, 243, 243, 266, 266, 268, 268], "q = (0, 1/2, 1/2)": [48, 48, 60, 60, 75, 75, 83, 83, 95, 95, 105, 105, 110, 110, 138, 138, 144, 144, 176, 176, 190, 190, 196, 196, 214, 214, 222, 222, 235, 235, 243, 243, 260, 260, 269, 269]}, "dispersion_cm-1": {"(ζ, 0, 0)": {"ζ = 0": [0, 0, 0, 46, 46, 50, 60, 77, 82, 83, 90, 95, 112, 117, 123, 144, 148, 148, 149, 161, 164, 171, 198, 203, 204, 208, 208, 214, 217, 219, 236, 256, 267, 269, 284, 288], "ζ = 1/4*": [22, 25, 38, 45, 50, 52, 61, 72, 87, 89, 93, 97, 112, 117, 119, 141, 144, 145, 152, 160, 164, 169, 194, 200, 203, 205, 207, 213, 220, 226, 234, 261, 268, 269, 285, 288], "ζ = 1/2": [39, 39, 39, 45, 51, 54, 68, 71, 92, 93, 98, 109, 112, 112, 119, 137, 141, 141, 145, 158, 162, 175, 187, 198, 201, 204, 205, 214, 223, 231, 232, 266, 268, 270, 284, 288]}, "(0, ζ, 0)": {"ζ = 0": [0, 0, 0, 46, 46, 51, 60, 77, 82, 90, 95, 105, 112, 115, 117, 145, 148, 149, 149, 161, 161, 171, 199, 204, 206, 206, 208, 215, 217, 219, 236, 258, 269, 274, 281, 284], "ζ = 1/4*": [35, 46, 47, 63, 67, 74, 77, 84, 86, 93, 105, 110, 116, 133, 139, 145, 151, 154, 158, 159, 184, 193, 197, 202, 205, 206, 207, 213, 216, 230, 231, 244, 261, 266, 267, 280], "ζ = 1/2": [48, 48, 60, 60, 73, 73, 82, 82, 95, 95, 103, 103, 113, 113, 137, 137, 157, 157, 163, 163, 189, 189, 197, 197, 212, 212, 221, 221, 233, 233, 243, 243, 266, 266, 268, 268]}, "(0, 0, ζ)": {"ζ = 0": [0, 0, 0, 46, 46, 50, 60, 77, 82, 83, 90, 95, 112, 117, 121, 144, 148, 149, 160, 161, 164, 171, 197, 204, 204, 208, 208, 214, 217, 219, 236, 247, 266, 269, 284, 288], "ζ = 1/4*": [17, 22, 40, 42, 48, 52, 57, 75, 81, 82, 93, 97, 111, 113, 122, 141, 145, 155, 157, 164, 168, 168, 196, 199, 203, 207, 211, 216, 218, 220, 235, 250, 264, 271, 280, 289], "ζ = 1/2": [27, 36, 36, 47, 53, 53, 59, 73, 80, 83, 99, 100, 104, 111, 124, 133, 147, 154, 161, 167, 170, 173, 190, 200, 201, 206, 213, 214, 219, 222, 231, 251, 266, 267, 281, 287]}}, "density_of_states": {"bin_width_cm-1": 20, "percent_of_modes": [0, 2, 9, 9, 8, 9, 5, 8, 7, 9, 10, 9, 5, 8, 2]}, "mean_frequency_cm-1": 156, "mean_frequency_by_element_cm-1": {"Ca": 147, "Bi": 76, "Cu": 101, "S": 204}, "debye_temperature_of_the_mean_frequency_K": 300, "widest_gap_cm-1": 0, "zero_point_energy_meV_per_atom": 29.1, "vibrational_free_energy_meV_per_atom": {"50 K": 28, "100 K": 24, "200 K": 2, "298 K": -30, "600 K": -172, "1000 K": -420}, "vibrational_entropy_J_per_K_mol_atoms": {"50 K": 4.8, "100 K": 13.3, "200 K": 26.9, "298 K": 36.1, "600 K": 53.0, "1000 K": 65.6}, "isochoric_heat_capacity_J_per_K_mol_atoms": {"50 K": 8.3, "100 K": 16.5, "200 K": 22.1, "298 K": 23.6, "600 K": 24.6, "1000 K": 24.8}, "isochoric_specific_heat_at_298_K_J_per_g_K": 0.346, "mean_on_site_force_constant_N_per_m": {"Ca": 55, "Bi": 97, "Cu": 47, "S": 84}, "rms_displacement_along_one_axis_at_298_K_Å": {"Ca": 0.115, "Bi": 0.107, "Cu": 0.139, "S": 0.104}, "rms_displacement_along_one_axis_at_0_K_Å": {"Ca": 0.056, "Bi": 0.036, "Cu": 0.056, "S": 0.054}, "rms_displacement_by_axis_at_298_K_Å": {"Ca": {"a": 0.111, "b": 0.099, "c": 0.128}, "Bi": {"a": 0.108, "b": 0.095, "c": 0.117}, "Cu": {"a": 0.145, "b": 0.136, "c": 0.132}, "S": {"a": 0.105, "b": 0.097, "c": 0.107}}}, "structure": {"cell": {"a": 8.256, "b": 3.881, "c": 8.512, "beta": 101.06}, "sites": [["Ca", "2e", 0.1717, 0.25, 0.2329], ["Bi", "2e", 0.6644, 0.25, 0.1734], ["Cu", "2e", 0.0818, 0.25, 0.5799], ["S", "2e", 0.099, 0.25, 0.8647], ["S", "2e", 0.5873, 0.25, 0.8367], ["S", "2e", 0.789, 0.25, 0.5041]], "relaxed_in": "r²SCAN", "starting_structure": "a calculated one from the Alexandria database"}, "ground_state": {"method": "r²SCAN", "program": "dft", "energy_above_hull_meV_per_atom": 57, "magnetic_order": "none"}, "notes_on_the_results": {"notes": ["The zone's boundary is listed only where a wave doubles the cell. The softest mode there has 78% of its kinetic energy on Bi and 17% on S, and moves the atoms mostly along b. Bi moves furthest.", "The spectrum has no gap wider than 6 cm⁻¹."]}, "run_times": {"this_property": ["r²SCAN single point, 25 runs (12 atoms, 96 k-points): 21 to 43 s each on 4 vCPUs (AMD EPYC), summing to 13 min.", "r²SCAN single point, 72 runs (24 atoms, 48 k-points): 12 to 32 s each on 16 vCPUs (AMD EPYC), summing to 28 min.", "r²SCAN DFPT permittivity and Born charges with their ground state (12 atoms, 80 k-points, further k-points of its own for the field's response): 44 s on 16 vCPUs (AMD EPYC).", "phonopy, phonon spectrum and thermal properties from given force constants (12 atoms): 8 s on 4 vCPUs (Intel Xeon).", "phonopy, phonon density of states from given force constants (12 atoms): 3 s on 4 vCPUs (Intel Xeon).", "phonopy, phonon dispersion from given force constants (12 atoms): 1 s on 4 vCPUs (Intel Xeon).", "Together these used 8.5 vCPU-hours."]}}